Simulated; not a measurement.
{"formula": "Bi2(SO4)(TeO3)2", "space_group": "C2/c", "property": "point defect", "of": {"defect": "Te vacancy"}, "method": {"name": "r²SCAN supercell at one k-point, searched from several starting structures in PBEsol, corrected for its size, and set against HSE06's band edges", "program": "VASP 6.6.1, with our DFT code for the band edges and the permittivity, and pydefect 0.10.1 for the correction", "known_error": "This sort of defect wasn't checked systematically, but donors' levels deeper than 0.1 eV were 0.4 eV from measured ones on average, and anion vacancies' 0.6 eV; formation energies were 0.5 eV off for Schottky and Frenkel pairs, nearly all in halides, and a like calculation of neutral oxygen vacancies was 0.8 eV off."}, "notes": ["Charges from +2 to −4 were calculated, in a supercell of 90 atoms whose images lie 9.6 Å apart. There, at one mean-value k-point, away from Γ, VASP relaxed 52 defect structures with PBEsol, and then, with r²SCAN, the best at each charge that the defect held. A relaxation stops, often at its first step in the second functional, once it is predicted to gain under 4 meV more in the first or 8 meV in the second, and that gain is counted. One that runs out of steps may have up to 50 meV left. The size correction (after Kumagai and Oba) uses a static permittivity of 14 to 21 by axis.", "At the higher charges, the vacancy's holes can bond the anions around it in many ways. So further starting structures brought those anions together, or moved one towards the empty site. The most promising new structures, if any, were also relaxed in r²SCAN, and count where it finds them clearly lower. A still lower one isn't ruled out.", "The remaining notes are on the crystal's structure and ground state.", "With spin–orbit coupling a gap in r²SCAN is usually too narrow, so it needn't be nearer the real one than the gap without."], "caution": "Some of these results are doubtful; see the notes after them.", "values": {"host_band_gap_eV": 4.94, "stable_charges": [2, 1, 0, -4], "further_charges_may_be_stable": true, "transition_levels": [{"charges": "+2/+1", "above_valence_band_eV": 0.97, "below_conduction_band_eV": 3.97}, {"charges": "+1/0", "above_valence_band_eV": 1.52, "below_conduction_band_eV": 3.42}, {"charges": "0/-4", "above_valence_band_eV": 2.25, "below_conduction_band_eV": 2.69}], "formation_energy_with_fermi_level_at_valence_band_top_eV": {"+2": 1.53, "+1": 2.5, "0": 4.02, "-1": 6.5, "-2": 8.59, "-3": 11.12, "-4": 13.03}, "formation_energy_with_fermi_level_in_mid_gap_eV": 3.15, "growth_for_these_energies": {"favours_the_defect": "most", "chemical_potentials_from_elements_at_0_K_eV": {"Te": -1.18}, "in_equilibrium_with": ["O₂ gas at 1000 K and 1 bar", "solid Bi₂O₂(SO₄) from OQMD"]}, "opposite_growth": {"chemical_potentials_from_elements_at_0_K_eV": {"Te": 0.0}, "in_equilibrium_with": ["elemental Te"], "adds_to_formation_energy_eV": 1.18}, "unpaired_electrons": {"+2": 2, "+1": 1, "0": 2, "-4": 0}}, "structure": {"cell": {"a": 15.829, "b": 7.563, "c": 8.117, "beta": 112.79}, "sites": [["Bi", "8f", 0.1814, 0.1479, 0.1436], ["Te", "8f", 0.1139, 0.4263, 0.4647], ["S", "4e", 0, 0.8979, 0.25], ["O", "8f", 0.0128, 0.214, 0.9083], ["O", "8f", 0.0833, 0.0093, 0.2988], ["O", "8f", 0.1244, 0.3703, 0.2461], ["O", "8f", 0.1957, 0.2665, 0.6218], ["O", "8f", 0.2013, 0.3879, 0.0056]], "relaxed_in": "r²SCAN", "starting_structure": "a calculated one from the Materials Cloud three-dimensional crystals database, as copied in the data set Massive Atomic Diversity"}, "ground_state": {"method": "r²SCAN", "program": "our DFT code", "energy_above_hull_meV_per_atom": 0, "magnetic_order": "none"}, "notes_on_the_results": {"notes": ["Aligned by the mean electrostatic potential, HSE06's valence-band top lies 0.62 eV below r²SCAN's, and its conduction-band bottom 0.29 eV above r²SCAN's, whose gap is 4.03 eV with the supercell's settings. These values leave out spin–orbit coupling, which narrows the ground state's gap by 0.38 eV. Unless it is said below, a deep level stays put while those edges move, so its depth changes by that edge's shift.", "The level (0/−4) takes more than one electron at once (negative U), and there the charge −1 lies 0.22 eV higher, −2 lies 0.06 eV higher and −3 lies 0.34 eV higher.", "At a charge of −4, its 3 nearest O (at first 1.87 to 1.91 Å away) move by up to 0.5 Å outwards, and 6 atoms have between them formed 3 Bi–O bonds of 2.13 to 2.49 Å. At a charge of 0, with two unpaired electrons and 97% of the atoms' spin on two O, one O atom nearby moves 1.8 Å, into the empty site, and then has 1 O at 1.22 Å. At a charge of +1, with one unpaired electron and 87% of the atoms' spin on two O, one O atom nearby moves 1.9 Å, into the empty site, and then has 2 O at 1.31 to 1.42 Å. At a charge of +2, with two unpaired electrons and 96% of the atoms' spin on two O, one O atom nearby moves 1.5 Å, and then has 1 Te at 1.80 Å, while one other O atom moves 1.2 Å towards the site, and two O have formed a bond of 1.23 Å.", "At a charge of −2 it or the atoms near it can rearrange, but the best such structure that was found misses being stable by 0.06 eV where it comes nearest: one O atom nearby moves 1.1 Å, and then has 1 O at 1.45 Å, while one other O atom moves 0.8 Å away from the site, and 4 atoms have between them formed 1 O–O bond of 1.45 Å and 1 Bi–O bond of 2.42 Å.", "At a charge of −1 the defect can capture a hole from the valence-band top, which frees 2.48 eV. Its luminescence isn't settled, since the run at a charge of 0 with the atoms held didn't finish. This capture is at the level (0/−1), 2.48 eV above the valence-band top and 2.46 eV below the conduction-band bottom. That isn't among the levels above, since the state at a charge of −1 misses being stable by 0.22 eV where it comes nearest. In that state, with one unpaired electron and 93% of the atoms' spin on two O, one O atom nearby moves 1.3 Å, and then has 1 O at 1.33 Å, while one other O atom moves 0.7 Å away from the site.", "O₂ is taken as no richer than at 1000 K and 1 bar, and all else is at 0 K. With the Fermi level less than 1.68 eV below the conduction-band bottom its energy is below zero, so it would form until it had pushed the Fermi level back.", "The size correction reaches 2.2 eV, so the energy at a charge of −4 is less sure. Each charge's spin was chosen at a k-point that splits degenerate levels, and in PBEsol unless another came close there, so a higher one may be the true one. Only the nearest neighbours are listed, so longer bonds may be left out. In such a compound of Bi, HSE06's gap may be too wide as well as too narrow, and the levels' depths err with it. The edges' error also passes into the formation energies of charged states, and of those with a shallow or localised carrier.", "The remaining notes are on the crystal's structure and ground state.", "Without spin–orbit coupling, a wide gap in r²SCAN of an oxide of Bi is typically within about 10% of the measured edge of absorption."]}, "run_times": {"this_property": ["Our DFT code, r²SCAN single point (30 atoms, 3×3×3 k-mesh): 16 s on 4 vCPUs (AMD EPYC).", "Our DFT code, HSE06 single point with band energies (30 atoms, 16 k-points, bands at 2 k-points): 2.5 min on 16 vCPUs (AMD EPYC).", "Our DFT code, r²SCAN single point with band energies (30 atoms, 48 k-points, bands at 4 k-points): 12 s on 16 vCPUs (AMD EPYC).", "Our DFT code, r²SCAN DFPT Γ-point phonons, permittivity and Born charges with their ground state (30 atoms, 3×3×3 k-mesh, further k-points of its own for the field's response): 1.8 min on 16 vCPUs (AMD EPYC).", "Our DFT code, r²SCAN DFPT Γ-point phonons with their ground state (30 atoms, 100 k-points): 4.0 min on 16 vCPUs (AMD EPYC).", "pydefect, finite-size charge corrections, 49 runs: 2 to 3 s each on 4 vCPUs, summing to 1.7 min.", "Its runs, timed or not, include those on the perfect crystal, and any on an element, but not those behind its hull of competing phases."]}}